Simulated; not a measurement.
{"formula": "ZnO", "space_group": "P6_3mc", "property": "Raman spectrum", "method": {"name": "harmonic modes at Γ, from force constants, Born charges and Raman tensors by perturbation theory in r²SCAN, with Placzek's formula for a powder's areas at 532 nm and 300 K, off resonance", "program": "The DFT code, with our own scripts for the modes, their symmetries and their areas", "known_error": "In our tests on 40 insulators, half of 110 measured Raman lines were met within 1.4%, and nine in ten within 7%; the line of largest area was the one that is measured strongest in 8 of 10 crystals (whose spectra we took from memory), and no efficiency was set against a measured one."}, "notes": ["Strongest means of largest area. Widths aren't calculated, and a narrow line may stand taller.", "Stability away from Γ wasn't calculated.", "The remaining notes are on the crystal's structure and ground state.", "The gap of an oxide of Zn, Cd, In or tetravalent Sn in r²SCAN is often half the real one."], "caution": "Some of these results are doubtful; see the notes after them.", "values": {"lines_allowed_by_symmetry": 4, "strongest_line_cm-1": 92, "strongest_line_percent_of_area": 76, "strongest_line_efficiency_1e-9_per_cm_per_sr": 40, "total_efficiency_1e-9_per_cm_per_sr": 53, "lines": [{"frequency_cm-1": 92, "symmetry": "E2", "area_percent_of_strongest": 100, "kinetic_energy_and_motion": "Zn 86%"}, {"frequency_cm-1": 375, "symmetry": "A1", "area_percent_of_strongest": 12, "kinetic_energy_and_motion": "O 80%, Zn 20%; stretches Zn–O"}, {"frequency_cm-1": 398, "symmetry": "E1", "area_percent_of_strongest": 2, "kinetic_energy_and_motion": "O 80%, Zn 20%; stretches Zn–O"}, {"frequency_cm-1": 430, "symmetry": "E2", "area_percent_of_strongest": 18, "kinetic_energy_and_motion": "O 86%; stretches Zn–O"}], "optical_modes_by_where_symmetry_allows_them": {"Raman": "2E2", "Raman and infrared": "A1 + E1", "neither Raman nor infrared": "2B1"}, "mean_electronic_permittivity": 4.37}, "measured": ["The measured highest zone-centre phonon that isn't an LO mode is 552 cm⁻¹, the silent B1 mode, at 10 K, by inelastic neutron scattering, on a single crystal (Serrano et al., Physical Review B, 2010).", "A measured frequency includes anharmonicity, which a harmonic one leaves out, and a mode that the measurement doesn't see can lie higher.", "Measured: electronic permittivity 3.7 (wurtzite, 298 K).", "Measured: electronic permittivity 3.7 (optical frequencies).", "Measured: electronic permittivity 3.72."], "structure": {"cell": {"a": 3.236, "c": 5.21}, "sites": [["Zn", "2b", "1/3", "2/3", 0], ["O", "2b", "1/3", "2/3", 0.3798]], "relaxed_in": "r²SCAN", "starting_structure": "a measured one from the Crystallography Open Database"}, "ground_state": {"method": "r²SCAN", "program": "dft", "energy_above_hull_meV_per_atom": 0, "magnetic_order": "none"}, "notes_on_the_results": {"notes": ["This crystal's measured lines, matched by symmetry and order, are from Ghosh et al. (arXiv:1109.2252; at 300 K).", "With a least direct gap of only 1.24 eV in r²SCAN, the Raman strengths are rough, and in our test a gap of 1.2 eV gave ZnO the wrong strongest line. They grow fast as a gap narrows, so any error in the gap shows in them, and a laser of 2.33 eV that is near the real gap, or above it, gives other strengths, by resonance.", "Polar modes are given at their transverse frequencies, with only the Raman area that is scattered near those. Their longitudinal and oblique waves scatter at other frequencies, up to 567 cm⁻¹, and are left out of the lines, the total and the shares."]}, "run_times": {"this_property": ["r²SCAN DFPT Γ-point phonons, permittivity and Born charges with their ground state (4 atoms, 600 k-points, 1,568-point k-mesh for the field's response in a reduced basis): 2.0 min on 4 vCPUs (Intel Xeon).", "r²SCAN DFPT Raman tensors and χ⁽²⁾ with their ground state (4 atoms, 245 k-points, 1,568-point k-mesh for the field's response in a reduced basis): 1.9 min on 16 vCPUs (AMD EPYC).", "Together these used 38 vCPU-minutes."]}}